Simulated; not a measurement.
{"formula": "HfO2", "space_group": "P4_2/nmc", "property": "a calculation that gave no result", "of": {"calculation": "a search for hops corrected by DFT", "settings": {"ion": "O", "by": "vacancy", "directions": 1}}, "method": {"name": "a search for hops corrected by DFT, for the crystal as relaxed in r²SCAN", "program": "UPET 0.3.1, and the DFT code"}, "notes": ["The remaining notes are on the crystal's structure and ground state.", "The gap in r²SCAN is typically 20 to 30% too narrow, by our tests."], "structure": {"origin_choice": 2, "cell": {"a": 3.577, "c": 5.202}, "sites": [["Hf", "2a", 0.75, 0.25, 0.75], ["O", "4d", 0.25, 0.25, 0.0539]], "relaxed_in": "r²SCAN", "starting_structure": "a calculated one from the Materials Project"}, "ground_state": {"method": "r²SCAN", "program": "dft", "energy_above_hull_meV_per_atom": 48, "magnetic_order": "none"}, "notes_on_the_results": {"notes": ["No barrier is given for O by vacancies, since one candidate hop was only screened, and not followed to its saddle, and the learned potential errs too much for this defect to be sure that this hop isn't the lowest. The search ran in the learned potential PET-MAD, in a supercell of 48 atoms that repeats every 8.8 Å, with the crystal's lattice held. The vacancy is made by removing O²⁻, against a uniform background charge. Energies are counted from the vacancy's lowest form, and the potential's values, in the same supercell, are in brackets. Those come from structures that the potential relaxed and DFT didn't. The hops calculated in r²SCAN are one of 2.59 Å, with its saddle at 0.03 eV (0.16); one of 2.60 Å along c, at 0.76 eV (0.63). The potential's own energies, on structures that it relaxed and DFT didn't, give 0.16 eV in this supercell. Taken as they stand, DFT's give a path in the ab plane at 0.03 eV. That figure fails a check, so it may be far off, and doesn't count as a value. In the supercell the potential has 1.16 eV for the saddle that limits its own easiest path, and on the same structures, with no atom moved, a second potential, PET-OMat, has 0.45 eV.", "The remaining notes are on the crystal's structure and ground state.", "The crystal lies 48 meV per atom above another structure of this formula, a measured one (COD 1528988) in space group P2_1/c."]}, "run_times": {"this_calculation": ["The learned potential PET-MAD, relaxations and nudged elastic bands for a vacancy's hops (47 atoms, at least 4 paths, minima and saddles relaxed again with 287 atoms): 7.5 min on 16 vCPUs (AMD EPYC).", "The learned potential PET-MAD, finite-difference Hessian to precondition DFT's steps, 3 runs (47 atoms): 29 to 30 s each on 4 vCPUs (Intel Xeon), summing to 88 s.", "r²SCAN single point, 7 runs (47 atoms, 1 k-point, charged cell): 34 to 57 s each on 4 vCPUs (Intel Xeon), summing to 5.8 min.", "Together these used 2.5 vCPU-hours."]}}